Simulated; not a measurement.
{"formula": "Rb6HCl2F3", "space_group": "C2/m", "property": "Bader charges", "method": {"name": "r²SCAN+rVV10, with Bader's analysis of the density", "program": "our DFT code", "known_error": "In our tests on over 100 crystals, our DFT code's and VASP's mean charges of an element differed by 0.01 e in the median, and by about 0.3 e at most, in perchlorates, where our DFT code's match a calculation with all the electrons."}, "notes": ["A Bader charge is not an oxidation state: in a salt it's usually smaller, and in an alloy it also counts how the atoms share the space.", "Our own script averages the atoms' charges, and gives any maximum of the density on a bond between two like atoms of a non-metal or metalloid to those atoms.", "The remaining notes are on the crystal's structure and ground state.", "The gap in r²SCAN+rVV10 is typically 20 to 30% too narrow, by our tests."], "structure": {"cell": {"a": 18.465, "b": 4.204, "c": 8.49, "beta": 103.86}, "sites": [["Rb", "4i", 0.1557, 0, 0.6085], ["Rb", "4i", 0.1708, 0, 0.0576], ["Rb", "4i", 0.4917, 0, 0.2545], ["H", "2a", 0, 0, 0], ["Cl", "4i", 0.3326, 0, 0.6656], ["F", "2c", 0, 0, 0.5], ["F", "4i", 0.3336, 0, 0.1627]], "relaxed_in": "r²SCAN+rVV10", "starting_structure": "a calculated one from the Alexandria database"}, "values": {"mean_charges_e": {"Rb": 0.85, "H": -0.77, "Cl": -0.84, "F": -0.89}, "mean_basin_volumes_Å3": {"Rb": 27.8, "H": 22.9, "Cl": 36.1, "F": 19.2}}, "ground_state": {"method": "r²SCAN+rVV10", "program": "our DFT code", "energy_above_hull_meV_per_atom": 33, "magnetic_order": "none"}, "run_times": {"this_property": ["Our DFT code, r²SCAN+rVV10 single point with Bader charges (12 atoms, 135 k-points): 8 s on 16 vCPUs (Intel Xeon)."]}}